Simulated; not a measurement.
{"series": "the dangling bonds of one stack, in a stack of SiO₂ on Si(001)", "what_changes": "its site", "about": "These values are gathered from the members' own records, and the series may have further members that aren't given here. A pair of members is compared in the methods that have both. The methods disagree on it if two put it in opposite orders, each by more than any stated margin, and it's otherwise too close to tell if one is within that margin. Signs are counted likewise. A percentage is null where the mean size is within the margin. Agreement between methods doesn't show that they're right.", "quantities": [{"quantity": "the level 0/−1, in eV over the valence edge of Si", "methods_and_checks": ["Plane-wave PAW DFT, with waves that fade out about a cutoff of 510 eV and end at 561, the one k-point (¼, ¼, ¼) and 0.01 eV of Gaussian smearing. The meta-GGA r²SCAN and the screened hybrid HSE06 each relaxed all the atoms, at a fixed lattice. Each cell is a periodic stack of 200 to 350 atoms or so, and a charge's images are corrected for in a model of layered dielectrics. Each charge has the lowest form that a search found near that site with the charge kept at the defect. Where a level lies outside the stack's gap, one of its charges is only metastable, and may lie several eV over a form that gives its carrier to the bands. A layer's band edges are calculated apart, in the same functional on a k-mesh, and lined up by the potential at its inner atoms. They are the bulk material's, and lack a thin layer's confinement, though a monolayer's are those of the lone sheet. A crystal's have r²SCAN's shift from spin–orbit coupling, which nothing else has, and a glass's lie in the tails of its bands. Against 10 measured levels of dangling bonds at Si and SiC under SiO₂, HSE06 was 0.58 eV off on average (28% of the gap). That failed our check, as it did no better between like cases than predicting no change. On Si its +1/0 levels were on average 0.31 eV too low (28%), and its 0/−1 levels 0.13 eV too high (12%). On SiC those of a C adatom over a second-layer C, which may not be the measured centre, were 2.01 eV too high (62%). Against 46 measured levels of main-group defects in bulk crystals, placed in the middle of such stacks' channels, HSE06 gave a value for 43, and was 0.13 eV off on average (7% of the gap). That missed our marks, but beat predicting no change between like cases. Against 24 measured levels of transition metals placed likewise, HSE06 was 0.18 eV off on average (13% of the gap). That passed our check. Against 9 measured levels in insulators, which are less surely assigned, HSE06 gave a value for 7, and was 0.54 eV off on average (8% of the insulator's calculated gap), mostly too low. That missed our marks, but beat predicting no change between like cases. Against 36 measured valence offsets at insulators, HSE06 was 0.73 eV off on average (36% of their size), mostly too low. That missed our marks, but beat predicting no change between like cases. HSE06's isotropic hyperfine couplings were a median of 22% from 9 measured ones. That missed our marks, but beat predicting no change between like cases."], "members": [{"member": "a dangling bond on O, backed by one Si, 3.7 Å into the amorphous SiO₂ from interface 1, Si(001) under SiO₂ (at H141)", "note": "In a cell of twice the area, charge 0 didn't stay at the defect or gave no result, so it may be bound only by the small cell.", "HSE06": -0.79, "HISS": -0.53, "TASK": -0.93}, {"member": "a dangling bond on Si, backed by three O, 3.1 Å into the amorphous SiO₂ from interface 1, Si(001) under SiO₂ (at H139)", "HSE06": 1.52, "HISS": 1.89, "TASK": 1.5, "r²SCAN": 1.3}, {"member": "a dangling bond on Si, backed by three Si (a centre of the Pb family), 1.0 Å into the Si from interface 1, Si(001) under SiO₂ (at H132)", "HSE06": 0.77, "HISS": 1.1, "TASK": 0.58, "r²SCAN": 0.53}, {"member": "a dangling bond on Si, backed by three Si (a model of the Pb1 centre), 0.7 Å into the Si from interface 2, Si(001) under SiO₂ (at H136)", "HSE06": 0.95, "HISS": 1.29, "TASK": 0.72, "r²SCAN": 0.69}, {"member": "a dangling bond on Si, backed by three Si, 0.8 Å into the Si from interface 2, Si(001) under SiO₂ (at H137)", "HSE06": 0.82, "HISS": 1.15, "TASK": 0.63, "r²SCAN": 0.58}, {"member": "a dangling bond on Si, backed by two Si and one O, 1.3 Å into the Si from interface 1, Si(001) under SiO₂ (at H133)", "HSE06": 1.22, "HISS": 1.57, "TASK": 1.0, "r²SCAN": 0.97}], "agreement": {"margin": 0.05, "HISS against HSE06": {"on_each_member's_sign": {"agree": 6, "disagree": 0}, "on_each_pair's_order": {"agree": 14, "disagree": 0, "too_close_to_tell": 1}, "mean_difference": 0.33, "mean_absolute_difference_as_percent_of_the_mean_size": 32.6, "mean_absolute_difference_in_changes_between_members_as_percent_of_their_mean_size": 4.8}, "TASK against HSE06": {"on_each_member's_sign": {"agree": 6, "disagree": 0}, "on_each_pair's_order": {"agree": 14, "disagree": 0, "too_close_to_tell": 1}, "mean_difference": -0.165, "mean_absolute_difference_as_percent_of_the_mean_size": 16.3, "mean_absolute_difference_in_changes_between_members_as_percent_of_their_mean_size": 9.9}, "r²SCAN against HSE06": {"on_each_member's_sign": {"agree": 5, "disagree": 0}, "on_each_pair's_order": {"agree": 9, "disagree": 0, "too_close_to_tell": 1}, "mean_difference": -0.242, "mean_absolute_difference_as_percent_of_the_mean_size": 22.9, "mean_absolute_difference_in_changes_between_members_as_percent_of_their_mean_size": 4.7}}}, {"quantity": "the formation energy of charge 0, in eV, from the site with its H, with atoms exchanged with their elements", "methods_and_checks": ["Plane-wave PAW DFT, with waves that fade out about a cutoff of 510 eV and end at 561, the one k-point (¼, ¼, ¼) and 0.01 eV of Gaussian smearing. The meta-GGA r²SCAN and the screened hybrid HSE06 each relaxed all the atoms, at a fixed lattice. Each cell is a periodic stack of 200 to 350 atoms or so, and a charge's images are corrected for in a model of layered dielectrics. Each charge has the lowest form that a search found near that site with the charge kept at the defect. Where a level lies outside the stack's gap, one of its charges is only metastable, and may lie several eV over a form that gives its carrier to the bands. A layer's band edges are calculated apart, in the same functional on a k-mesh, and lined up by the potential at its inner atoms. They are the bulk material's, and lack a thin layer's confinement, though a monolayer's are those of the lone sheet. A crystal's have r²SCAN's shift from spin–orbit coupling, which nothing else has, and a glass's lie in the tails of its bands. Against 10 measured levels of dangling bonds at Si and SiC under SiO₂, HSE06 was 0.58 eV off on average (28% of the gap). That failed our check, as it did no better between like cases than predicting no change. On Si its +1/0 levels were on average 0.31 eV too low (28%), and its 0/−1 levels 0.13 eV too high (12%). On SiC those of a C adatom over a second-layer C, which may not be the measured centre, were 2.01 eV too high (62%). Against 46 measured levels of main-group defects in bulk crystals, placed in the middle of such stacks' channels, HSE06 gave a value for 43, and was 0.13 eV off on average (7% of the gap). That missed our marks, but beat predicting no change between like cases. Against 24 measured levels of transition metals placed likewise, HSE06 was 0.18 eV off on average (13% of the gap). That passed our check. Against 9 measured levels in insulators, which are less surely assigned, HSE06 gave a value for 7, and was 0.54 eV off on average (8% of the insulator's calculated gap), mostly too low. That missed our marks, but beat predicting no change between like cases. Against 36 measured valence offsets at insulators, HSE06 was 0.73 eV off on average (36% of their size), mostly too low. That missed our marks, but beat predicting no change between like cases. HSE06's isotropic hyperfine couplings were a median of 22% from 9 measured ones. That missed our marks, but beat predicting no change between like cases."], "members": [{"member": "a dangling bond on O, backed by one Si, 3.7 Å into the amorphous SiO₂ from interface 1, Si(001) under SiO₂ (at H141)", "note": "In a cell of twice the area, charge 0 didn't stay at the defect or gave no result, so it may be bound only by the small cell.", "HSE06": 3.17, "HISS": 3.21}, {"member": "a dangling bond on Si, backed by three O, 3.1 Å into the amorphous SiO₂ from interface 1, Si(001) under SiO₂ (at H139)", "HSE06": 2.02, "HISS": 2.09, "r²SCAN": 1.96}, {"member": "a dangling bond on Si, backed by three Si (a centre of the Pb family), 1.0 Å into the Si from interface 1, Si(001) under SiO₂ (at H132)", "HSE06": 1.23, "HISS": 1.28, "r²SCAN": 1.17}, {"member": "a dangling bond on Si, backed by three Si (a model of the Pb1 centre), 0.7 Å into the Si from interface 2, Si(001) under SiO₂ (at H136)", "HSE06": 1.22, "HISS": 1.28, "r²SCAN": 1.16}, {"member": "a dangling bond on Si, backed by three Si, 0.8 Å into the Si from interface 2, Si(001) under SiO₂ (at H137)", "HSE06": 1.15, "HISS": 1.22, "r²SCAN": 1.09}, {"member": "a dangling bond on Si, backed by two Si and one O, 1.3 Å into the Si from interface 1, Si(001) under SiO₂ (at H133)", "HSE06": 1.36, "HISS": 1.44, "r²SCAN": 1.32}], "agreement": {"margin": 0.05, "all methods": {"on_each_member's_sign": {"agree": 6, "disagree": 0}, "on_each_pair's_order": {"agree": 14, "disagree": 0, "too_close_to_tell": 1}}, "HISS against HSE06": {"on_each_member's_sign": {"agree": 6, "disagree": 0}, "on_each_pair's_order": {"agree": 14, "disagree": 0, "too_close_to_tell": 1}, "mean_difference": 0.0617, "mean_absolute_difference_as_percent_of_the_mean_size": 3.6, "mean_absolute_difference_in_changes_between_members_as_percent_of_their_mean_size": 2.1}, "r²SCAN against HSE06": {"on_each_member's_sign": {"agree": 5, "disagree": 0}, "on_each_pair's_order": {"agree": 9, "disagree": 0, "too_close_to_tell": 1}, "mean_difference": -0.056, "mean_absolute_difference_as_percent_of_the_mean_size": 4.0, "mean_absolute_difference_in_changes_between_members_as_percent_of_their_mean_size": 2.1}}}, {"quantity": "the formation energy of charge −1, in eV, from the site with its H, with atoms exchanged with their elements and the Fermi level at the valence edge of Si", "methods_and_checks": ["Plane-wave PAW DFT, with waves that fade out about a cutoff of 510 eV and end at 561, the one k-point (¼, ¼, ¼) and 0.01 eV of Gaussian smearing. The meta-GGA r²SCAN and the screened hybrid HSE06 each relaxed all the atoms, at a fixed lattice. Each cell is a periodic stack of 200 to 350 atoms or so, and a charge's images are corrected for in a model of layered dielectrics. Each charge has the lowest form that a search found near that site with the charge kept at the defect. Where a level lies outside the stack's gap, one of its charges is only metastable, and may lie several eV over a form that gives its carrier to the bands. A layer's band edges are calculated apart, in the same functional on a k-mesh, and lined up by the potential at its inner atoms. They are the bulk material's, and lack a thin layer's confinement, though a monolayer's are those of the lone sheet. A crystal's have r²SCAN's shift from spin–orbit coupling, which nothing else has, and a glass's lie in the tails of its bands. Against 10 measured levels of dangling bonds at Si and SiC under SiO₂, HSE06 was 0.58 eV off on average (28% of the gap). That failed our check, as it did no better between like cases than predicting no change. On Si its +1/0 levels were on average 0.31 eV too low (28%), and its 0/−1 levels 0.13 eV too high (12%). On SiC those of a C adatom over a second-layer C, which may not be the measured centre, were 2.01 eV too high (62%). Against 46 measured levels of main-group defects in bulk crystals, placed in the middle of such stacks' channels, HSE06 gave a value for 43, and was 0.13 eV off on average (7% of the gap). That missed our marks, but beat predicting no change between like cases. Against 24 measured levels of transition metals placed likewise, HSE06 was 0.18 eV off on average (13% of the gap). That passed our check. Against 9 measured levels in insulators, which are less surely assigned, HSE06 gave a value for 7, and was 0.54 eV off on average (8% of the insulator's calculated gap), mostly too low. That missed our marks, but beat predicting no change between like cases. Against 36 measured valence offsets at insulators, HSE06 was 0.73 eV off on average (36% of their size), mostly too low. That missed our marks, but beat predicting no change between like cases. HSE06's isotropic hyperfine couplings were a median of 22% from 9 measured ones. That missed our marks, but beat predicting no change between like cases."], "members": [{"member": "a dangling bond on O, backed by one Si, 3.7 Å into the amorphous SiO₂ from interface 1, Si(001) under SiO₂ (at H141)", "note": "In a cell of twice the area, charge 0 didn't stay at the defect or gave no result, so it may be bound only by the small cell.", "HSE06": 2.38, "HISS": 2.67, "r²SCAN": 1.97}, {"member": "a dangling bond on Si, backed by three O, 3.1 Å into the amorphous SiO₂ from interface 1, Si(001) under SiO₂ (at H139)", "HSE06": 3.54, "HISS": 3.98, "r²SCAN": 3.26}, {"member": "a dangling bond on Si, backed by three Si (a centre of the Pb family), 1.0 Å into the Si from interface 1, Si(001) under SiO₂ (at H132)", "HSE06": 2.0, "HISS": 2.38, "r²SCAN": 1.7}, {"member": "a dangling bond on Si, backed by three Si (a model of the Pb1 centre), 0.7 Å into the Si from interface 2, Si(001) under SiO₂ (at H136)", "HSE06": 2.16, "HISS": 2.56, "r²SCAN": 1.85}, {"member": "a dangling bond on Si, backed by three Si, 0.8 Å into the Si from interface 2, Si(001) under SiO₂ (at H137)", "HSE06": 1.97, "HISS": 2.37, "r²SCAN": 1.66}, {"member": "a dangling bond on Si, backed by two Si and one O, 1.3 Å into the Si from interface 1, Si(001) under SiO₂ (at H133)", "HSE06": 2.59, "HISS": 3.01, "r²SCAN": 2.28}], "agreement": {"margin": 0.05, "all methods": {"on_each_member's_sign": {"agree": 6, "disagree": 0}, "on_each_pair's_order": {"agree": 14, "disagree": 0, "too_close_to_tell": 1}}, "HISS against HSE06": {"on_each_member's_sign": {"agree": 6, "disagree": 0}, "on_each_pair's_order": {"agree": 14, "disagree": 0, "too_close_to_tell": 1}, "mean_difference": 0.388, "mean_absolute_difference_as_percent_of_the_mean_size": 15.9, "mean_absolute_difference_in_changes_between_members_as_percent_of_their_mean_size": 8.8}, "r²SCAN against HSE06": {"on_each_member's_sign": {"agree": 6, "disagree": 0}, "on_each_pair's_order": {"agree": 14, "disagree": 0, "too_close_to_tell": 1}, "mean_difference": -0.32, "mean_absolute_difference_as_percent_of_the_mean_size": 13.1, "mean_absolute_difference_in_changes_between_members_as_percent_of_their_mean_size": 6.9}}}, {"quantity": "the level +1/0, in eV over the valence edge of Si", "methods_and_checks": ["Plane-wave PAW DFT, with waves that fade out about a cutoff of 510 eV and end at 561, the one k-point (¼, ¼, ¼) and 0.01 eV of Gaussian smearing. The meta-GGA r²SCAN and the screened hybrid HSE06 each relaxed all the atoms, at a fixed lattice. Each cell is a periodic stack of 200 to 350 atoms or so, and a charge's images are corrected for in a model of layered dielectrics. Each charge has the lowest form that a search found near that site with the charge kept at the defect. Where a level lies outside the stack's gap, one of its charges is only metastable, and may lie several eV over a form that gives its carrier to the bands. A layer's band edges are calculated apart, in the same functional on a k-mesh, and lined up by the potential at its inner atoms. They are the bulk material's, and lack a thin layer's confinement, though a monolayer's are those of the lone sheet. A crystal's have r²SCAN's shift from spin–orbit coupling, which nothing else has, and a glass's lie in the tails of its bands. Against 10 measured levels of dangling bonds at Si and SiC under SiO₂, HSE06 was 0.58 eV off on average (28% of the gap). That failed our check, as it did no better between like cases than predicting no change. On Si its +1/0 levels were on average 0.31 eV too low (28%), and its 0/−1 levels 0.13 eV too high (12%). On SiC those of a C adatom over a second-layer C, which may not be the measured centre, were 2.01 eV too high (62%). Against 46 measured levels of main-group defects in bulk crystals, placed in the middle of such stacks' channels, HSE06 gave a value for 43, and was 0.13 eV off on average (7% of the gap). That missed our marks, but beat predicting no change between like cases. Against 24 measured levels of transition metals placed likewise, HSE06 was 0.18 eV off on average (13% of the gap). That passed our check. Against 9 measured levels in insulators, which are less surely assigned, HSE06 gave a value for 7, and was 0.54 eV off on average (8% of the insulator's calculated gap), mostly too low. That missed our marks, but beat predicting no change between like cases. Against 36 measured valence offsets at insulators, HSE06 was 0.73 eV off on average (36% of their size), mostly too low. That missed our marks, but beat predicting no change between like cases. HSE06's isotropic hyperfine couplings were a median of 22% from 9 measured ones. That missed our marks, but beat predicting no change between like cases."], "members": [{"member": "a dangling bond on Si, backed by three O, 3.1 Å into the amorphous SiO₂ from interface 1, Si(001) under SiO₂ (at H139)", "HSE06": 0.26, "HISS": 0.43, "TASK": -0.47, "r²SCAN": -0.15}, {"member": "a dangling bond on Si, backed by three Si (a centre of the Pb family), 1.0 Å into the Si from interface 1, Si(001) under SiO₂ (at H132)", "HSE06": -0.31, "HISS": -0.24, "TASK": -0.44}, {"member": "a dangling bond on Si, backed by three Si (a model of the Pb1 centre), 0.7 Å into the Si from interface 2, Si(001) under SiO₂ (at H136)", "HSE06": -0.14, "HISS": -0.06, "TASK": -0.48, "r²SCAN": -0.38}, {"member": "a dangling bond on Si, backed by three Si, 0.8 Å into the Si from interface 2, Si(001) under SiO₂ (at H137)", "HSE06": -0.12, "HISS": -0.03, "TASK": -0.43, "r²SCAN": -0.35}, {"member": "a dangling bond on Si, backed by two Si and one O, 1.3 Å into the Si from interface 1, Si(001) under SiO₂ (at H133)", "HSE06": 0.28, "HISS": 0.4, "TASK": -0.13, "r²SCAN": 0.0}], "agreement": {"margin": 0.05, "HISS against HSE06": {"on_each_member's_sign": {"agree": 4, "disagree": 0, "too_close_to_tell": 1}, "on_each_pair's_order": {"agree": 8, "disagree": 0, "too_close_to_tell": 2}, "mean_difference": 0.106, "mean_absolute_difference_as_percent_of_the_mean_size": 47.7, "mean_absolute_difference_in_changes_between_members_as_percent_of_their_mean_size": 15.2}, "TASK against HSE06": {"on_each_member's_sign": {"agree": 3, "disagree": 2}, "on_each_pair's_order": {"agree": 3, "disagree": 0, "too_close_to_tell": 7}, "mean_difference": -0.384, "mean_absolute_difference_as_percent_of_the_mean_size": 173.0, "mean_absolute_difference_in_changes_between_members_as_percent_of_their_mean_size": 82.3}, "r²SCAN against HSE06": {"on_each_member's_sign": {"agree": 2, "disagree": 1, "too_close_to_tell": 1}, "on_each_pair's_order": {"agree": 4, "disagree": 0, "too_close_to_tell": 2}, "mean_difference": -0.29, "mean_absolute_difference_as_percent_of_the_mean_size": 145.0, "mean_absolute_difference_in_changes_between_members_as_percent_of_their_mean_size": 35.4}}}, {"quantity": "the formation energy of charge +1, in eV, from the site with its H, with atoms exchanged with their elements and the Fermi level at the valence edge of Si", "methods_and_checks": ["Plane-wave PAW DFT, with waves that fade out about a cutoff of 510 eV and end at 561, the one k-point (¼, ¼, ¼) and 0.01 eV of Gaussian smearing. The meta-GGA r²SCAN and the screened hybrid HSE06 each relaxed all the atoms, at a fixed lattice. Each cell is a periodic stack of 200 to 350 atoms or so, and a charge's images are corrected for in a model of layered dielectrics. Each charge has the lowest form that a search found near that site with the charge kept at the defect. Where a level lies outside the stack's gap, one of its charges is only metastable, and may lie several eV over a form that gives its carrier to the bands. A layer's band edges are calculated apart, in the same functional on a k-mesh, and lined up by the potential at its inner atoms. They are the bulk material's, and lack a thin layer's confinement, though a monolayer's are those of the lone sheet. A crystal's have r²SCAN's shift from spin–orbit coupling, which nothing else has, and a glass's lie in the tails of its bands. Against 10 measured levels of dangling bonds at Si and SiC under SiO₂, HSE06 was 0.58 eV off on average (28% of the gap). That failed our check, as it did no better between like cases than predicting no change. On Si its +1/0 levels were on average 0.31 eV too low (28%), and its 0/−1 levels 0.13 eV too high (12%). On SiC those of a C adatom over a second-layer C, which may not be the measured centre, were 2.01 eV too high (62%). Against 46 measured levels of main-group defects in bulk crystals, placed in the middle of such stacks' channels, HSE06 gave a value for 43, and was 0.13 eV off on average (7% of the gap). That missed our marks, but beat predicting no change between like cases. Against 24 measured levels of transition metals placed likewise, HSE06 was 0.18 eV off on average (13% of the gap). That passed our check. Against 9 measured levels in insulators, which are less surely assigned, HSE06 gave a value for 7, and was 0.54 eV off on average (8% of the insulator's calculated gap), mostly too low. That missed our marks, but beat predicting no change between like cases. Against 36 measured valence offsets at insulators, HSE06 was 0.73 eV off on average (36% of their size), mostly too low. That missed our marks, but beat predicting no change between like cases. HSE06's isotropic hyperfine couplings were a median of 22% from 9 measured ones. That missed our marks, but beat predicting no change between like cases."], "members": [{"member": "a dangling bond on Si, backed by three O, 3.1 Å into the amorphous SiO₂ from interface 1, Si(001) under SiO₂ (at H139)", "HSE06": 1.76, "HISS": 1.66, "r²SCAN": 2.1}, {"member": "a dangling bond on Si, backed by three Si (a centre of the Pb family), 1.0 Å into the Si from interface 1, Si(001) under SiO₂ (at H132)", "HSE06": 1.54, "HISS": 1.52}, {"member": "a dangling bond on Si, backed by three Si (a model of the Pb1 centre), 0.7 Å into the Si from interface 2, Si(001) under SiO₂ (at H136)", "HSE06": 1.36, "HISS": 1.33, "r²SCAN": 1.54}, {"member": "a dangling bond on Si, backed by three Si, 0.8 Å into the Si from interface 2, Si(001) under SiO₂ (at H137)", "HSE06": 1.26, "HISS": 1.25, "r²SCAN": 1.44}, {"member": "a dangling bond on Si, backed by two Si and one O, 1.3 Å into the Si from interface 1, Si(001) under SiO₂ (at H133)", "HSE06": 1.09, "HISS": 1.04, "r²SCAN": 1.31}], "agreement": {"margin": 0.05, "all methods": {"on_each_member's_sign": {"agree": 5, "disagree": 0}, "on_each_pair's_order": {"agree": 10, "disagree": 0}}, "HISS against HSE06": {"on_each_member's_sign": {"agree": 5, "disagree": 0}, "on_each_pair's_order": {"agree": 10, "disagree": 0}, "mean_difference": -0.042, "mean_absolute_difference_as_percent_of_the_mean_size": 3.0, "mean_absolute_difference_in_changes_between_members_as_percent_of_their_mean_size": 13.0}, "r²SCAN against HSE06": {"on_each_member's_sign": {"agree": 4, "disagree": 0}, "on_each_pair's_order": {"agree": 6, "disagree": 0}, "mean_difference": 0.23, "mean_absolute_difference_as_percent_of_the_mean_size": 16.8, "mean_absolute_difference_in_changes_between_members_as_percent_of_their_mean_size": 24.6}}}]}